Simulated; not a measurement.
{"what": "Modifying a surface, as before an etch: added HBr, on bare AlN(10-10)", "coverage": "6 HBr molecules in the cell, which is 6.5 per nm², or 1 for each (1×1) cell of the unreconstructed face", "series": "The coverage changes, through 1, 2, 3, 4, 6 and 9 in the cell.", "method": "Plane-wave PAW DFT in our DFT code, with a smooth cutoff centred on 570 eV, a Γ-centred 2×2 mesh, a dipole correction, and Gaussian smearing of 0.02 eV, extrapolated to zero. Slabs and gases were relaxed in r²SCAN+rVV10. RPBE, rev-vdW-DF2 and HSE06 are single points on the r²SCAN+rVV10 structures and lattice, and of those only rev-vdW-DF2 has dispersion. The cell keeps the untreated lattice, so a modified layer can be strained. Energies have no zero-point, thermal or spin–orbit terms, and none is a barrier. Each slab's energy had a search for lower electronic states, spin-polarised ones included (a lighter one in HSE06). Each gas is the lowest of a few shapes, in each functional's own lowest spin, which needn't be the measured ground state.", "starting_surface": "Al₄₈N₄₈, over 92.6 Å². The slab was cut from the bulk crystal, with 4 bilayers and a bare, relaxed back. The lowest 2 are held.", "search": "Basin hopping with short anneals, on the learned potentials PET-MAD-XS and PET-MAD-S (1.6), which have no spin, tried 20,547 structures, with the added atoms on the surface, in its bonds and beneath it. The lowest structures on like materials, from other starting surfaces, at a lower coverage (repeated at other sites), at a neighbouring coverage (after a further search) and with other added elements were also tried here, first on a learned potential. The surface's own atoms could move, but none was added or lost. A structure didn't count if a molecule had come off (but for a hydride that hydrogen bonds hold), if two like added atoms had bonded, if one lay among the held atoms, or if it stood over 6 Å above the starting top. DFT calculated 12 of them and relaxed 2, with PET-MAD-S choosing the optimiser's steps. The lowest in this cell needn't be the real surface's form, nor one that it can reach.", "known_errors": "This surface's values haven't been checked against measurements. On elemental metals, r²SCAN+rVV10 overbound 14 measured adatoms by a mean 12% of their bonds (0.41 eV), and RPBE erred by 5%. Against nine measured enthalpies of reactions among main-group gases, the bare electronic energies were off by a mean 2% (0.16 eV) in r²SCAN+rVV10, 8% in RPBE, 5% in rev-vdW-DF2 and 2% in HSE06. Against four of tungsten's fluorides, which also lack spin–orbit coupling, r²SCAN+rVV10 overbound by a mean 7% (0.9 eV). Removal energies haven't been checked against measurements, and aren't etch rates. They can jump by several eV between coverages, with how well the hole heals. Of about 1,600 whose remaining atoms another calculation also reached, a fifth were over 10% lower with the rest in its lowest known form. RPBE's removal energies can be far below the others'. In one test each on Si, TiN and HfO₂, relaxing the slabs in RPBE at its own volume raised them by 1, 5 and 19% (up to 0.65 eV), which closed under a fifth of that difference. A second search, twice as hard and from another seed, ended over 0.05 eV a cell above or below the first in 3 of 78 plain overlayers, and in 33 of 76 rebuilt layers. Those 33 differed by a median 3% of the mean reaction energy (0.04 eV), and four by over 10%. On the same structures and one k-point, VASP differed from our DFT code by a mean 0.7% in both 173 reaction energies (0.01 eV) and 100 removal energies (0.03 eV).", "lowest_structure_in_r²SCAN+rVV10": "The added atoms lie on the surface, and break none of its back bonds. Still whole: 0 of the 6 HBr.", "reaction_energies_eV (negative is downhill)": [{"reaction": "HBr(g) → HBr(surface, split or whole)", "mean_from_the_starting_surface": {"r²SCAN+rVV10": -3.07, "RPBE": -2.28, "rev-vdW-DF2": -2.82, "HSE06": -2.78}, "methods_on_its_sign": "they agree", "mean_from_4_to_6_in_the_cell": {"r²SCAN+rVV10": -2.02, "RPBE": -1.08, "rev-vdW-DF2": -1.81, "HSE06": -1.71}}], "taking_off_an_atom": {"about": "The energy to take one atom of the surface into the gas, alone or with ligands from within 5 Å. PET-MAD-S ranked up to 12 unlike atoms that have enough within that reach, mostly with only their own and the nearest others, and DFT relaxed what the easiest of those left behind. That had no further search, so each value is an upper bound on its reaction's energy in this cell. A lone atom was taken from a modified site. Bonds and moves are net changes, since a like atom can drop into the hole. Only these products were tried.", "from_this_surface": [{"leaves_as": "AlBr₃(g)", "its_unpaired_electrons_in_r²SCAN+rVV10": 0, "energy_eV": {"r²SCAN+rVV10": 4.63, "RPBE": 2.12, "rev-vdW-DF2": 4.17, "HSE06": 3.66}, "methods_on_the_sign": "they agree", "bonds_cut": {"Al–Br": 2, "Al–N": 3}, "net_bonds_gained_by_the_rest": {"Al–Br": 1, "Al–N": 1}, "its_ligands": "It had 1 of its 3 ligands, and took 2 from other atoms.", "atoms_tried": 3, "largest_move_of_the_rest_Å": 1.49}, {"leaves_as": "NH₃(g)", "its_unpaired_electrons_in_r²SCAN+rVV10": 0, "energy_eV": {"r²SCAN+rVV10": 3.87, "RPBE": 2.78, "rev-vdW-DF2": 3.56, "HSE06": 3.64}, "methods_on_the_sign": "they agree", "bonds_cut": {"N–H": 2, "Al–N": 3}, "net_bonds_gained_by_the_rest": {"Al–Br": 4}, "its_ligands": "It had 1 of its 3 ligands, and took 2 from other atoms.", "atoms_tried": 3, "largest_move_of_the_rest_Å": 2.49}]}, "the_modified_layer": {"about": "All in r²SCAN+rVV10, as means over each group. For the surface's own atoms, two numbers are the values before and after the modification. Bonds are judged by distance. A back bond joins two of the starting surface's atoms, other than H and terminal groups, and counts as broken once it's 25% longer or another atom has gone into it. ICOHP (more negative for a stronger covalent bond, and not a bond energy) and the bond order ICOBI come from our DFT code's own, still provisional projection, and compare only between bonds of the same elements. Bader's charges are left out where their basins are in doubt. Löwdin's depend on the projection, and show only trends.", "added_atoms": [{"atoms": "6 Br, bonded to 1 Al", "height_over_those_Å": 2.2, "Bader_charge_e": -0.79, "Löwdin_charge_e": -0.23, "Br–Al": {"length_Å": 2.292, "ICOHP_eV": -6.69, "ICOBI": 0.88}}, {"atoms": "6 H, bonded to 1 N", "height_over_those_Å": 0.97, "Bader_charge_e": 0.41, "Löwdin_charge_e": 0.32, "H–N": {"length_Å": 1.029, "ICOHP_eV": -8.44, "ICOBI": 0.8}}], "lowest_and_highest_added_atom_over_the_starting_top_Å": [0.85, 2.34], "mean_distance_to_the_nearest_like_added_atom_Å": {"Br": 3.24, "H": 3.11}, "the_surface's_atoms": [{"atoms": "6 Al, bonded to 1 Br of the added atoms", "rise_Å": 0.29, "Bader_charge_e": [2.43, 2.47], "change_of_Löwdin_charge_e": -0.18, "back_bonds_an_atom": {"before": 3.0, "kept": 3.0}, "kept_back_bonds": {"to": "N", "length_Å": [1.81, 1.892], "ICOHP_eV": [-6.41, -5.31], "ICOBI": [0.776, 0.581]}}, {"atoms": "6 N, bonded to 1 H of the added atoms", "rise_Å": -0.05, "Bader_charge_e": [-2.42, -2.11], "change_of_Löwdin_charge_e": 0.08, "back_bonds_an_atom": {"before": 3.0, "kept": 3.0}, "kept_back_bonds": {"to": "Al", "length_Å": [1.804, 1.875], "ICOHP_eV": [-6.81, -5.55], "ICOBI": [0.797, 0.584]}}], "broken_back_bonds_in_the_cell": 0}, "levels_eV": {"about": "The edges are the highest filled and lowest empty levels on the mesh, from the vacuum over the top face. The whole slab's are often states of its untreated back, so the upper half's take only levels with a third or more of their weight above about the starting slab's middle, and can jump by 1 eV or more as a level crosses that share. They are a thin slab's, which may be surface states, and aren't the bulk's ionisation energy or electron affinity.", "edges": {"r²SCAN+rVV10": {"before": {"whole_slab": [-5.83, -2.68], "upper_half": [-5.83, -2.68]}, "after": {"whole_slab": [-6.21, -4.67], "upper_half": [-6.21, -2.85]}}, "HSE06": {"before": {"whole_slab": [-6.3, -2.43], "upper_half": [-6.3, -2.43]}, "after": {"whole_slab": [-6.67, -4.53], "upper_half": [-6.67, -2.68]}}}, "rise_of_the_vacuum_level_over_the_held_atoms'_potential": {"r²SCAN+rVV10": 2.12, "RPBE": 2.04, "rev-vdW-DF2": 1.9, "HSE06": 2.23}}, "other_structures": {"others_that_r²SCAN+rVV10_relaxed_to_within_0.01_to_0.2_eV_a_cell": 0, "some_with_other_sites_or_bonds (which needn't be the next lowest)": [{"r²SCAN+rVV10_energy_above_this_one_eV_a_cell": 1.04, "added_atoms": "6 Br bonded to 1 Al; 6 H bonded to 1 N. Broken bonds of the surface's own: 2. New ones: 2."}]}, "structure": {"about": "Relaxed in r²SCAN+rVV10, in Cartesian Å, and without its 48 deepest atoms.", "cell": [[10.556, 0.0, 0.0], [-4.685, 8.773, 0.0], [0.0, 0.0, 28.0]], "added": ["Br 5.70 5.81 13.20", "Br 0.62 8.73 13.20", "Br 0.22 2.88 13.20", "Br 3.39 3.54 13.09", "Br -1.69 6.47 13.09", "Br 8.47 0.62 13.09", "H 6.97 3.42 11.85", "H 1.49 0.50 11.85", "H 1.89 6.35 11.85", "H -0.85 4.88 11.71", "H 4.23 1.96 11.71", "H 4.63 7.80 11.71"], "others": ["Al -2.12 7.27 10.97", "Al 2.96 4.35 10.97", "Al 8.04 1.42 10.97", "Al 5.66 5.88 10.92", "Al 5.26 0.03 10.92", "Al 0.18 2.96 10.92", "N 1.66 0.18 10.88", "N 7.14 3.11 10.88", "N 2.06 6.03 10.88", "N -0.69 4.60 10.73", "N 4.39 1.67 10.73", "N 4.78 7.52 10.73", "N 7.31 6.07 10.03", "N 4.58 4.61 10.03", "N 1.83 3.14 10.03", "N -0.50 7.54 10.03", "N -0.89 1.69 10.03", "N 6.91 0.22 10.03", "Al 8.18 4.41 9.99", "Al 5.48 2.96 9.99", "Al 2.71 1.48 9.99", "Al 0.39 5.89 9.99", "Al 3.10 7.33 9.99", "Al 0.00 0.04 9.99", "Al -3.52 6.59 8.22", "Al 4.30 5.13 8.22", "Al 1.56 3.67 8.22", "Al -0.78 8.05 8.22", "Al 6.64 0.74 8.22", "Al 9.38 2.20 8.22", "N 5.76 2.42 8.21", "N 8.47 3.87 8.21", "N 0.68 5.35 8.21", "N 3.00 0.95 8.21", "N -4.40 8.27 8.21", "N 3.39 6.80 8.21", "Al -0.98 5.13 7.33", "Al 4.10 2.20 7.33", "Al 4.50 8.05 7.33", "N 8.29 0.95 7.33", "N 3.21 3.88 7.33", "N -1.87 6.80 7.33", "N 5.94 5.35 7.33", "N 0.86 8.27 7.32", "N 0.47 2.42 7.32", "Al 6.84 3.67 7.32", "Al 1.36 0.75 7.32", "Al 1.75 6.60 7.32"]}, "run_times": ["r²SCAN+rVV10 relaxation of the starting surface in our DFT code, with other functionals' single points (96 atoms): 544 s on 16 vCPUs (Intel Xeon).", "r²SCAN+rVV10 relaxations of a gas in our DFT code, with other functionals' single points, 3 runs (2 to 4 atoms): 55 to 320 s each on 8 vCPUs (AMD EPYC).", "relaxations with the treatment undone, on the learned potential PET-MAD-S (1.6): 24 s on 16 vCPUs (Intel Xeon).", "HSE06 single points in our DFT code, from r²SCAN+rVV10's states, 2 runs (96 to 108 atoms): 525 to 884 s each on 32 vCPUs (AMD EPYC 9755, Intel Xeon).", "basin hopping on the learned potentials PET-MAD-XS and PET-MAD-S (1.6), 3 runs (108 atoms): 1,878 to 2,054 s each on 16 vCPUs (AMD EPYC, Intel Xeon).", "r²SCAN+rVV10 relaxations of a coverage's candidates in our DFT code, with other functionals' single points (108 atoms): 1,018 s on 16 vCPUs (Intel Xeon).", "relaxations with a learned potential, and not DFT, 3 runs (108 atoms): 1 to 2 s each on one shared H100.", "r²SCAN+rVV10 relaxations of the surfaces that products leave behind, in our DFT code, with other functionals' single points (104 atoms): 492 s on 16 vCPUs (AMD EPYC)."]}